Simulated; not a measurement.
{"film": "WSi2", "face": "tetragonal WSi₂(112)", "precursor": "W(CO)6", "co_reactants": ["SiH3N(CH3)2"], "about": "A calculated cycle of thermal atomic layer deposition (ALD), in growth on one face of the film itself, so it says nothing of nucleation on another material. Its values are calculated, and use a measurement only where they say so. The precursor and the process may never have been tried, and volatility wasn't calculated. * marks an adsorbed species, (g) a gas and (s) a solid. Formulas show which atoms are joined, and no multiple bonds.", "caveat": "In rev-vdW-DF2's tests of this slab with Cl, CO and an adatom, a finer k-mesh than the energies' moved an energy of adsorption by up to 0.005 eV (0.3%), a wider cell (where the site was the same) by 0.04 eV (2.4%), and more held layers by 0.09 eV (5.5%), where the percentages are of those energies' mean size. Its outer atoms shift off their symmetric places, in patterns that lie within 0.02 eV a cell of one another. The film is taken to be this form of the crystal, though it may grow in another, or be amorphous.", "series": ["Thermal ALD on tetragonal WSi₂(112) with SiH3N(CH3)2, in which the metal's precursor changes", "Thermal ALD on tetragonal WSi₂(112) from W(CO)6, in which the co-reactant changes", "Thermal ALD from W(CO)6 and SiH3N(CH3)2, in which the film or its face changes"], "method": {"slab": "The slab was cut from the crystal at rev-vdW-DF2's lattice (a = 3.226, c = 7.858 Å), and is 8.4 Å thick, with its lowest 57% of atoms held and Si outermost. In rev-vdW-DF2 it had the lowest surface energy of 19 endings of 9 low-index faces that aren't polar, each in its smallest cell, at chemical potentials midway between those of the film's equilibria with its two neighbouring solids.", "dft": "Plane-wave PAW DFT in our DFT code. Each adsorbed fragment and each step was calculated alone on a slab about 11 to 14 Å wide. Learned potentials proposed poses and paths, and rev-vdW-DF2 gave the structures and the adsorbates' harmonic vibrations. r²SCAN+rVV10, optB88-vdW and RPBE are single points on those. optB88-vdW is close kin to rev-vdW-DF2, so their agreement shows little. RPBE has no dispersion, and can leave a molecule unbound on those structures, which acts as a false barrier to its landing, so its kinetics means little for bulky precursors.", "network": "The steps were listed by rule: the loss of each ligand, the scissions of small fragments, chosen transfers of H and of ligands, and the ways to volatile products. A step outside that list may be faster. A metal complex or silane that any of our cycles doses is taken only in the pose in which it lands, even where a step makes it on the face. Some have a form that is lower by 0.2 to about 2 eV, so such a step can be far too slow. A larger ligand breaks down only by the one or two routes that a rough search with the learned potential PET-MAD found easiest, and takes H in one order. That choice matters: for one Ru precursor, adding other cycles' carbon fragments cut the growth 7 to 600 times, and the precursor's own deposition thousands of times.", "rates": "Harmonic transition-state theory, on the adsorbates' own modes less a saddle's lowest, with those under 50 cm⁻¹ raised to that, and ideal gases with their full entropy. There's no tunnelling, and equivalent paths count once. Diffusion and a molecule's landing in its adsorbed state are assumed to have no barrier. An atom joins or leaves a solid, with no barrier, as a bare adatom. On a flat face a lone one usually lies well above the solid, so the last ligand may leave more easily at a real step or island. A metal atom can also do so with one of the face's O, as at a kink, and in a further run with one halogen. Either can give etching, which may or may not be real. Where DFT's layers of a compound film's own elements, or of Al or Zn, gather into islands, atoms also pass straight between those and the solids, which can speed etching as well as growth, though a step's values are a lone adatom's. Other atoms first have to leave theirs.", "simulation": "Our own mean-field rate equations, with 15 sites a nm² and nothing fitted to measurements, ran from the clean face for up to 100 cycles. Residues can go on building up for thousands, so even a growth that isn't marked as still changing may later fall, or stop. By-products never return, one with a metal, Si or B but no C or H leaves no faster than its vapour pressure in that functional allows (where it isn't also a reactant, and the calculated solids and 100 Pa of O2 can make it up; RPBE's is often many powers of ten above the others', and can give false etching), and the face keeps its structure. In a cycle, residues stay on top and block the face, and a solid that their chemical potentials favour is only noted. The precursor was also run by itself, on the steps that all its cycles on this face share, and once more with its metal's carbides, nitrides, oxides and phosphides free to grow and one atomic layer of the film within reach. Any carbon of its own can also become graphite, with no barrier, in a third such run, and in no other. In those three its own O, and its N except on a nitride, are crowded as its other fragments are. No other solid has a surface of its own, so the model can miss the growth of an oxide that ends a real window. The cycles ended sooner only where they repeated exactly, or were very slow to integrate. Any others are marked as still changing if their deposit varied by over 5% plus 0.005 atoms a nm² in the last 30, unless they swing. A swing's mean can depend on the time steps. The metal and each calculated compound of the film's two elements can grow, with no barrier to nucleation or to mixing, though a bare metal atom reaches a compound only through its pure solid, and one atomic layer of the earlier film can react in each cycle, or in the whole of a reactant's run by itself. Many windows rest on that depth. Si or B that nothing takes up stays adsorbed, so its dose limits itself by assumption. Bare foreign adatoms that are under 1e-20 a site name no solid, unless the face also holds islands of them, or bare carbon chains.", "crowding": "A fragment's binding weakens as in DFT's layers of it, or of one with the same two or more atoms other than H, and steeply beyond the densest, which a small cell can make too sharp for a large ligand. Any other, and NH3, is raised by the layer's spreading pressure times its van der Waals footprint, and if it's volatile by at most its binding. Any attraction in DFT's layers is left out, unless single atoms gather into islands. A gas with a calculated vapour pressure counts as volatile above 1e-4 Pa, a sharp switch that can itself start or stop the growth. Only this cycle's own layers lend their curves, so another cycle on this face may crowd the same fragment differently. A molecule that may lie on top of the layer takes almost no room, so one that evaporates slowly can pile up past a layer. A metal complex's saddle is raised as its reactants are, and any other by the mean of its two sides. There are no hydrogen bonds between unlike species, so NH3 and H2O are hindered too much. In 5678 of our rev-vdW-DF2 calculations of a fragment or a saddle in a layer of another, made after this rule was chosen, the mean rise was 0.52 eV, and 0.80 eV by this rule, whose mean error was 0.50 eV (77% of the rises' mean size). 40% of those layers were of O, CO, Cl or F, and 75% on pure metals. A full layer can jam, since a step's products need their whole size in it, which can give a false lack of growth. Growth can be very sensitive to those sizes: making one residue 7% smaller cut one cycle's a hundredfold, and giving fragments that differ only in H their own sizes, in place of one, moved some onsets by over 200 K, in several functionals alike. The model also assumes that H crowds only H, that bare metal atoms crowd only each other, that a co-reactant's own O, N, halogen, Si, B, Al or Zn species crowd only each other (but for O beside a halide or oxide precursor), and that all the rest crowd each other. In DFT's layers those groups do crowd each other. The assumption stands in for a real layer's defects and for reactions on top of it, so the groups' amounts can add up to more than a real face holds. One further run has a single group. Where a layer was calculated in two cells, and its lone fragment binds more strongly in the wider one than in the narrower, that gain is left out, as is any smaller repulsion."}, "checks_against_measurements": ["This model missed our pass mark against published processes (70% of each outcome right, and temperatures within 50 K, better than guessing their median and 75% in order). So did an earlier version, whose cases guided its changes. It ran at its own doses, on flat faces, and is fitted to no case, but wasn't built blind to any. Growth counted, self-limited or not, at any temperature that the paper tried, unless one foreign solid stayed favoured. The figures are rev-vdW-DF2's. Its new cases are too few for a pass. Of 6 processes that grew the metal, it grew it in 3, but all of those are just old cases with one more dose. In 6 that grew an oxide or a nitride, it grew no metal, but nothing else either. For 7 precursors, its temperatures of decomposition were a mean 219 K from the published ones (42% of the absolute temperature; +162 K with its sign), or 120 K (23%; +40 K) if their carbon can become graphite, against 85 K for guessing their median. Many of the published ones are only upper bounds, and one is disputed. On the old cases, which are no test of the changes, it grew the metal in 19 of the 24 that did (RPBE in 4, and rev-vdW-DF2 in 2 if every adsorbate crowds every other), and wrongly in 3 of the 11 that didn't. It was off by 78 K (16%; +58 K) in 18 lowest reported temperatures of growth, against 47 K for guessing, and by 267 K (50%; +255 K) in 8 of decomposition, or 126 K (24%; +37 K) with graphite, against 86 K. Temperatures outside 50 to 650 °C count as those ends, and without graphite 9 of the 15 precursors didn't decompose below 650 °C. Most of the processes that grew the metal burn the ligands of Ru, Rh or Ir, and none confirms the model's growth from a chloride, or of a silicide or an aluminide.", "Against the tabulated enthalpies of 26 whole reactions of 12 precursors (halides, carbonyls and RuO₄), for each molecule of precursor, the mean absolute error was 1.57 eV (47% of the mean size) in rev-vdW-DF2, 1.59 (47%) in r²SCAN+rVV10, 1.94 (57%) in optB88-vdW and 1.76 (52%) in RPBE. Every one was too far uphill in every method, so the methods' spread doesn't show this error. VASP repeated three of them in all but RPBE, and was a further 0.05 to 0.36 eV uphill (2% to 13% of the error). In rev-vdW-DF2, 93 differences between them of over 0.3 eV (5.1 on average) were 15% off, and 95% had the right sign. So rev-vdW-DF2 missed our pass mark (0.5 eV and 15%). For 3 that burn two precursors' ligands, the mean absolute error was 5.53 eV (8.9% of the mean size) in rev-vdW-DF2, 4.46 (7.1%) in r²SCAN+rVV10, 5.67 (9.1%) in optB88-vdW and 4.88 (7.8%) in RPBE. So rev-vdW-DF2 missed our pass mark (the same).", "Against 15 barriers of small molecules on Ru, Rh, Ir and NiAl, derived from measurements (three are those of functionals that match molecular beams, one of them RPBE), the mean absolute error was 0.41 eV (46% of the mean size) in rev-vdW-DF2, 0.50 (55%) in r²SCAN+rVV10, 0.35 (39%) in optB88-vdW and 0.16 (18%) in RPBE. On average rev-vdW-DF2 put the 7 from the gas 0.56 eV (77%) too low, the 5 splittings on the surface 0.29 eV (31%) too low and the 3 recombinations 0.28 eV (22%) too high. In rev-vdW-DF2, 29 differences between them of over 0.2 eV (0.87 on average) were 58% off, and 86% had the right sign. So rev-vdW-DF2 missed our pass mark (0.2 eV and 25%, with differences under 50% off and 85% right in sign). RPBE met it. Trends between faces are barely tested. No measured case had a halogen, a precursor or a large ligand, or was on Mo or a silicide.", "Against 9 binding energies of H, O and small molecules on Ru, Rh and Ir, derived from measurements, the mean absolute error was 0.33 eV (29% of the mean size) in rev-vdW-DF2, 0.49 (43%) in r²SCAN+rVV10, 0.33 (29%) in optB88-vdW and 0.29 (25%) in RPBE. In rev-vdW-DF2, all of them were too strong. RPBE's error is mostly that of NH₃ and two alkanes, which it binds too weakly or not at all. So rev-vdW-DF2 missed our pass mark (0.2 eV and 25%, with differences under 50% off and 85% right in sign). Trends between faces are barely tested. No measured case had a halogen, a precursor or a large ligand, or was on Mo or a compound."], "this_network": {"fragments": 70, "steps": {"with a saddle": 109, "with no saddle on their lowest proposed path": 3, "dropped, since a fragment of theirs falls apart by itself": 1}, "layers": 20}, "how_steps_are_given": "All are for the bare face, and count from reactants that lie apart, so crowding changes them. A rate is the constant times each reactant's coverage, and a landing's is for one site at its dose's pressure. The lists of fastest steps rank only scissions, chosen transfers and desorption, and not additions or most other reverse steps, which may be faster.", "cycle": {"simulation": "rev-vdW-DF2's at 250 °C", "outcome": "unlimited growth, with solid SiC favoured", "its last cycle's balance for each W atom, to two figures, without traces but with side reactions, which an endless supply of gas can make huge": "W(CO)6(g) + 2 SiH3N(CH3)2(g) → WSi2(s) + 0.81 HN(CH3)2(g) + 1.2 CH3NCH2(g) + 6 CO(g) + 3.2 H2(g)", "route": "One closed route along that cycle's net flows, for one unit of WSi2. Others run beside it, so its net reaction needn't be the balance.", "net": {"reaction": "W(CO)6(g) + 2 SiH3N(CH3)2(g) → WSi2(s) + 2 HN(CH3)2(g) + 6 CO(g) + 2 H2(g)", "electronic energy, and free energy at 200, 300 and 400 °C with each gas at 1 bar, in eV": {"rev-vdW-DF2": [4.15, -0.52, -1.44, -2.34], "r²SCAN+rVV10": [4.25, -0.42, -1.33, -2.24], "optB88-vdW": [4.64, -0.04, -0.95, -1.86], "RPBE": [3.61, -1.07, -1.98, -2.88]}, "by_other_methods": {"about": "Enthalpy at 298 K, partly from measurement. The gases and the solid's free atoms are in each method, in Gaussians, with rev-vdW-DF2's vibrations. It has no spin–orbit coupling, whose lowering of a heavy atom would put deposition further downhill. No rate or simulation uses it. Against the tabulated enthalpies of 12 reductions of gaseous halides and oxides by H₂, the mean absolute error was 0.46 eV (20% of the mean size) in ωB97M-V, 0.55 (23%) in ωB97M(2) and 0.35 (15%) in CCSD(T). So ωB97M-V missed our pass mark (0.5 eV and 15%). On the 26 reactions by which the slabs' methods were checked, the mean absolute error was 0.72 eV (21% of the mean size) in ωB97M-V, 0.85 (25%) in ωB97M(2) and 0.32 (9.4%) in CCSD(T). On the 3 that burn ligands, the mean absolute error was 1.68 eV (2.7% of the mean size) in ωB97M-V, 1.68 (2.7%) in ωB97M(2) and 0.32 (2.1%) in CCSD(T) (on the 1 that gave a value). No scored case had Rh or Ir.", "enthalpy_at_25_°C_eV": {"CCSD(T)": 1.9, "ωB97M-V": 1.67, "ωB97M(2)": 2.77}}}, "doses": [{"dose": "W(CO)6", "sum": "W(CO)6(g) → W(CO)2* + 4 CO(g)", "steps": [{"step": "W(CO)6(g) → W(CO)6*", "rev-vdW-DF2": [-0.75, 0.0, 3.6, 3.6, 3.6], "r²SCAN+rVV10": [-0.94, 0.0, 3.6, 3.6, 3.6], "optB88-vdW": [-0.85, 0.0, 3.6, 3.6, 3.6], "RPBE": [0.83, 0.83, -11.0, -9.3, -8.1]}, {"step": "W(CO)6* → W(CO)5* + CO*", "rev-vdW-DF2": [-0.4, 0.28, 8.9, 9.4, 9.8], "r²SCAN+rVV10": [-0.49, 0.18, 10.0, 10.3, 10.5], "optB88-vdW": [0.37, 8.0, 8.6, 9.1], "RPBE": [-0.07, 0.5, 6.6, 7.5, 8.2], "bonds_at_the_saddle": "W–C 2.74 Å", "log10_prefactor": 11.9}, {"step": "W(CO)5* → W(CO)4* + CO*", "rev-vdW-DF2": [-0.48, 6.4, 7.7, 8.6], "r²SCAN+rVV10": [-0.35, 0.78, 5.0, 6.5, 7.5], "optB88-vdW": [-0.27, 0.68, 6.1, 7.4, 8.3], "RPBE": [-0.35, 0.35, 9.6, 10.3, 10.8], "bonds_at_the_saddle": "W–C 2.99 Å", "log10_prefactor": 13.4}, {"step": "W(CO)4* → W(CO)3* + CO*", "note": "Its lowest proposed path had no saddle. Any further barrier is the height of a pose on that path over the lowest one.", "rev-vdW-DF2": [-0.21, 10.1, 10.6, 11.1], "r²SCAN+rVV10": [-0.13, 10.0, 10.6, 11.0], "optB88-vdW": [-0.24, 0.24, 10.5, 11.0, 11.4], "RPBE": [-0.45, 0.05, 12.5, 12.7, 12.8], "log10_prefactor": 13.2}, {"step": "W(CO)3* → W(CO)2* + CO*", "rev-vdW-DF2": [0.47, 0.75, 4.9, 6.2, 7.2], "r²SCAN+rVV10": [0.54, 0.83, 4.1, 5.6, 6.6], "optB88-vdW": [0.45, 0.78, 4.5, 5.9, 6.9], "RPBE": [0.47, 0.87, 3.6, 5.2, 6.3], "bonds_at_the_saddle": "W–C 2.30 Å", "log10_prefactor": 12.8}, {"step": "CO* → CO(g)", "times": "4", "rev-vdW-DF2": [0.85, 0.85, 7.6, 9.1, 10.0], "r²SCAN+rVV10": [0.83, 0.83, 7.9, 9.3, 10.2], "optB88-vdW": [0.82, 0.82, 7.9, 9.3, 10.2], "RPBE": [0.4, 0.4, 12.5, 13.1, 13.1], "log10_prefactor": 16.5}]}, {"dose": "SiH3N(CH3)2", "sum": "W(CO)2* + 2 SiH3N(CH3)2(g) → WSi2(s) + 2 HN(CH3)2(g) + 2 CO(g) + 2 H2(g)", "steps": [{"step": "SiH3N(CH3)2(g) → SiH3N(CH3)2*", "times": "2", "rev-vdW-DF2": [-1.31, 0.0, 5.0, 4.9, 4.9], "r²SCAN+rVV10": [-1.43, 0.0, 5.0, 4.9, 4.9], "optB88-vdW": [-1.33, 0.0, 5.0, 4.9, 4.9], "RPBE": [-0.24, 0.0, 1.5, 1.3, 1.2]}, {"step": "SiH3N(CH3)2* → SiH2N(CH3)2* + H*", "times": "2", "rev-vdW-DF2": [-1.08, 0.35, 8.9, 9.4, 9.7], "r²SCAN+rVV10": [-1.2, 0.39, 8.4, 9.0, 9.4], "optB88-vdW": [-1.0, 0.41, 8.2, 8.8, 9.2], "RPBE": [-1.12, 0.39, 8.5, 9.1, 9.5], "bonds_at_the_saddle": "Si–H 1.71 Å", "log10_prefactor": 12.4}, {"step": "SiH2N(CH3)2* → N(CH3)2* + SiH2*", "times": "2", "rev-vdW-DF2": [0.1, 0.43, 8.5, 9.2, 9.8], "r²SCAN+rVV10": [0.02, 0.45, 8.2, 9.0, 9.6], "optB88-vdW": [0.06, 0.4, 8.7, 9.4, 10.0], "RPBE": [-0.12, 0.39, 8.8, 9.5, 10.0], "bonds_at_the_saddle": "N–Si 2.41 Å", "log10_prefactor": 13.0}, {"step": "W(CO)2* → W(CO)* + CO*", "rev-vdW-DF2": [1.36, 1.37, -2.3, 0.2, 2.0], "r²SCAN+rVV10": [1.5, 1.5, -3.2, -0.5, 1.4], "optB88-vdW": [1.35, 1.39, -2.5, 0.0, 1.8], "RPBE": [1.43, 1.55, -4.2, -1.4, 0.6], "bonds_at_the_saddle": "W–C 2.56 Å", "log10_prefactor": 12.2}, {"step": "W(CO)* → W* + CO*", "rev-vdW-DF2": [1.33, 1.33, -1.6, 1.0, 2.6], "r²SCAN+rVV10": [1.52, 1.52, -3.6, -0.7, 1.3], "optB88-vdW": [1.31, 1.31, -1.4, 1.0, 2.7], "RPBE": [1.48, 1.48, -3.7, -1.0, 0.9], "bonds_at_the_saddle": "W–C 2.76 Å", "log10_prefactor": 12.6}, {"step": "SiH2* → SiH* + H*", "times": "2", "rev-vdW-DF2": [-0.21, 0.56, 7.1, 8.1, 8.8], "r²SCAN+rVV10": [-0.27, 0.63, 6.3, 7.4, 8.2], "optB88-vdW": [-0.2, 0.6, 6.6, 7.7, 8.4], "RPBE": [-0.22, 0.63, 6.4, 7.5, 8.2], "bonds_at_the_saddle": "Si–H 2.01 Å", "log10_prefactor": 13.0}, {"step": "CO* → CO(g)", "times": "2", "values": "as above"}, {"step": "SiH* → Si* + H*", "times": "2", "rev-vdW-DF2": [-0.42, 0.31, 10.1, 10.7, 11.0], "r²SCAN+rVV10": [-0.38, 0.47, 8.4, 9.3, 9.8], "optB88-vdW": [-0.35, 0.35, 9.7, 10.3, 10.7], "RPBE": [-0.48, 0.28, 10.4, 10.9, 11.2], "bonds_at_the_saddle": "Si–H 2.09 Å", "log10_prefactor": 13.4}, {"step": "N(CH3)2* + H* → HN(CH3)2*", "times": "2", "rev-vdW-DF2": [0.45, 1.42, -2.3, 0.3, 2.1], "r²SCAN+rVV10": [0.47, 1.55, -3.6, -0.8, 1.1], "optB88-vdW": [0.53, 1.51, -3.2, -0.4, 1.5], "RPBE": [0.55, 1.57, -3.8, -1.0, 1.0], "bonds_at_the_saddle": "N–H 1.53 Å", "log10_prefactor": 12.8}, {"step": "HN(CH3)2* → HN(CH3)2(g)", "times": "2", "rev-vdW-DF2": [1.44, 1.44, 2.7, 5.1, 6.8], "r²SCAN+rVV10": [1.62, 1.62, 0.8, 3.6, 5.5], "optB88-vdW": [1.45, 1.45, 2.6, 5.0, 6.7], "RPBE": [0.7, 0.7, 10.6, 11.6, 12.4], "log10_prefactor": 17.8}, {"step": "2 H* → H2*", "times": "2", "rev-vdW-DF2": [1.08, 1.73, -4.5, -1.4, 0.8], "r²SCAN+rVV10": [1.31, 1.92, -6.5, -3.0, -0.6], "optB88-vdW": [1.08, 1.8, -5.2, -2.0, 0.3], "RPBE": [1.06, 1.8, -5.1, -1.9, 0.3], "bonds_at_the_saddle": "H–H 0.95 Å", "log10_prefactor": 13.8}, {"step": "H2* → H2(g)", "times": "2", "rev-vdW-DF2": [0.06, 0.06, 11.3, 11.2, 11.2], "r²SCAN+rVV10": [0.06, 0.06, 11.4, 11.3, 11.2], "optB88-vdW": [0.08, 0.08, 11.1, 11.1, 11.1], "RPBE": [-0.02, 0.0, 12.2, 12.0, 11.8], "log10_prefactor": 11.8}, {"step": "W* → W(s)", "reaction_energy_eV": {"rev-vdW-DF2": -1.45, "r²SCAN+rVV10": -1.53, "optB88-vdW": -1.44, "RPBE": -1.31}}, {"step": "1/2 W(s) + Si* → 1/2 WSi2(s)", "times": "2", "reaction_energy_eV": {"rev-vdW-DF2": -0.52, "r²SCAN+rVV10": -0.62, "optB88-vdW": -0.48, "RPBE": -0.51}}]}]}, "competing_reactions": {"fastest_steps_of_each_reactant_and_ligand": {"W(CO)6*": [{"step": "W(CO)6* → W(CO)6(g)", "rev-vdW-DF2": [0.75, 0.75, 10.9, 12.2, 13.0], "r²SCAN+rVV10": [0.94, 0.94, 8.9, 10.5, 11.6], "optB88-vdW": [0.85, 0.85, 9.8, 11.3, 12.3], "RPBE": [-0.83, 0.0, 13.0, 13.1, 13.1], "log10_prefactor": 18.7}, {"step": "W(CO)6* → W(CO)5* + CO*", "values": "as above"}], "SiH3N(CH3)2*": [{"step": "SiH3N(CH3)2* → SiH2N(CH3)2* + H*", "values": "as above"}, {"step": "SiH3N(CH3)2* → N(CH3)2* + SiH3*", "rev-vdW-DF2": [-0.57, 0.61, 6.3, 7.4, 8.2], "r²SCAN+rVV10": [-0.62, 0.7, 5.3, 6.6, 7.4], "optB88-vdW": [-0.61, 0.64, 5.9, 7.1, 7.9], "RPBE": [-0.98, 0.63, 6.1, 7.2, 8.0], "bonds_at_the_saddle": "N–Si 2.19 Å", "log10_prefactor": 12.7}, {"step": "SiH3N(CH3)2* → SiH3N(CH3)2(g)", "rev-vdW-DF2": [1.31, 1.31, 5.0, 7.2, 8.7], "r²SCAN+rVV10": [1.43, 1.43, 3.8, 6.2, 7.9], "optB88-vdW": [1.33, 1.33, 4.8, 7.0, 8.6], "RPBE": [0.24, 0.24, 13.0, 13.1, 13.1], "log10_prefactor": 18.8}], "CO*": [{"step": "CO* → CO(g)", "values": "as above"}, {"step": "CO* → C* + O*", "rev-vdW-DF2": [-0.71, 0.88, 3.2, 4.7, 5.8], "r²SCAN+rVV10": [-0.95, 0.74, 4.6, 5.9, 6.8], "optB88-vdW": [-0.78, 0.86, 3.4, 4.9, 5.9], "RPBE": [-0.42, 1.13, 0.5, 2.5, 3.9], "bonds_at_the_saddle": "C–O 1.80 Å", "log10_prefactor": 12.4}]}, "the_precursor_alone": {"gases_given_off_less_taken_up_per_nm2": {"CO(g)": 170, "W(CO)6(g)": -28}, "left_on_each_nm2": {}, "one_of_its_routes": "W(CO)6(g) → W(s) + 6 CO(g)", "steps": [{"step": "W(CO)6(g) → W(CO)6*", "values": "as above"}, {"step": "W(CO)6* → W(CO)5* + CO*", "values": "as above"}, {"step": "W(CO)5* → W(CO)4* + CO*", "values": "as above"}, {"step": "W(CO)4* → W(CO)3* + CO*", "values": "as above"}, {"step": "W(CO)3* → W(CO)2* + CO*", "values": "as above"}, {"step": "W(CO)2* → W(CO)* + CO*", "values": "as above"}, {"step": "W(CO)* → W* + CO*", "values": "as above"}, {"step": "CO* → CO(g)", "times": "6", "values": "as above"}, {"step": "W* → W(s)", "values": "as above"}]}, "by_thermodynamics": {"W(CO)6": {"reaction": "8/3 WSi2(s) + W(CO)6(g) → 3 SiO2(s) + 7/3 SiC(s) + 11/3 WC(s)", "electronic energy, and free energy at 200, 300 and 400 °C with each gas at 1 bar, in eV": {"rev-vdW-DF2": [-17.52, -15.44, -15.01, -14.57], "r²SCAN+rVV10": [-19.29, -17.21, -16.78, -16.34], "optB88-vdW": [-18.5, -16.43, -16.0, -15.56], "RPBE": [-12.77, -10.7, -10.27, -9.83]}}, "SiH3N(CH3)2": {"reaction": "7/12 WSi2(s) + SiH3N(CH3)2(g) → 1/4 Si3N4(s) + 17/12 SiC(s) + 7/12 WC(s) + 9/2 H2(g)", "electronic energy, and free energy at 200, 300 and 400 °C with each gas at 1 bar, in eV": {"rev-vdW-DF2": [-1.58, -3.85, -4.18, -4.51], "r²SCAN+rVV10": [-1.62, -3.89, -4.21, -4.55], "optB88-vdW": [-1.8, -4.07, -4.4, -4.74], "RPBE": [-0.4, -2.67, -3.0, -3.33]}}}, "decomposition_in_the_gas": {"method": "Single points in Gaussian bases in our DFT code, on PBE0-D3(BJ) structures, for the single steps that a search with the learned potential OrbMol-v2 found likeliest. Saddles have transition-state theory's rates, and bonds that break without one a ceiling, from rejoining at every collision. Surfaces, chains and routes of several steps aren't counted, and can be far faster. Against 5 measured rates of silanes' and aluminium alkyls' eliminations at high pressure, the rates were off by a mean factor of 18.1 in ωB97M-V, 19.8 in PBE0-D3(BJ) and 86.0 in r²SCAN-D4. So ωB97M-V missed our pass mark (tenfold, with differences under 50% off and 85% right in sign). No transition metal's rate was checked, nor the slowing at low pressure. These rates aren't in the simulation.", "W(CO)6": {"no_result": "It isn't given here."}, "SiH3N(CH3)2": {"fastest_at_400_°C": "SiH3N(CH3)2 → SiHN(CH3)2 + H2", "log10 of the calculated channels' forward rate per second at 200, 300 and 400 °C": {"ωB97M-V": [-14.8, -9.8, -6.3], "PBE0-D3(BJ)": [-13.4, -8.7, -5.3], "r²SCAN-D4": [-12.9, -8.3, -4.9], "ωB97M(2)": [-15.8, -10.6, -7.0], "CCSD(T)": [-15.0, -10.0, -6.5]}}}}, "simulated_growth": {"about": "Simulated every 25 °C. Growth is the metal's atoms a nm² in the last cycle, and counts from 0.15. That deposit may then still be changing, by tenfold or more. What one reactant deposits otherwise is named at about that share, and etching is a net loss of the metal. Such rates assume an endless supply of gas. Self-limited growth needn't be saturated, since the cycle may clear the residues that stop a reactant by itself. A window is where growth is self-limited, the metal's share of the deposit is within 9 at.% of the film's, the precursor doesn't go on depositing with its residues, and no foreign solid is named. One is named only if it's favoured at the end of every dose (in unlimited growth, of the precursor's), among the elements and the incomplete set of compounds, nearly all binary, that were calculated. The face also has to hold over one atom a nm² of each of its foreign elements, even if only in whole ligands, so a solid may be favoured within a window too. Of several, the one that gains most for each of its atoms is named, though another may be more stable. All four functionals put every checked deposition from a halide, a carbonyl or RuO4 too far uphill, by about half of its enthalpy's mean size, so a lack of growth, or etching, may be false even where they agree.", "doubt": "Any metal from the precursor by itself grows at this compound face's rates, though it would soon cover the face, so such growth may be false. The precursor's carbon has no sink in the model's main runs, so any that stays shuts the face, and limits the growth by assumption. A lack of deposition by the precursor alone, or a window's upper end, is therefore no sign that it's stable. Near or below the simulated amounts of CHC* and Si*, DFT's layers rebuild the face or react, so their saturation is unsure, and a real face may go on reacting.", "rev-vdW-DF2": {"outcomes": {"50 to 125 °C": "no growth of WSi2, with solid C favoured", "150 to 225 °C": "no growth of WSi2, with solid SiC favoured", "250 to 350 °C": "unlimited growth, with solid SiC favoured", "375 °C": "no growth of WSi2, with solid SiC favoured; the precursor by itself deposits more if its residues can form WC", "400 °C": "no growth of WSi2, with solid SiC favoured", "425 °C": "unlimited growth, with solid SiC favoured", "450 to 600 °C": "unlimited growth, with solid C favoured", "625 to 650 °C": "unlimited growth"}, "W in a cycle": [0, 0, 0.011, 0.58, 0.73, 0.91, 0.12], "Si in a cycle": [0, 0, 0.022, 1.2, 1.5, 1.8, 0.24], "W from the precursor alone, with no sink for its carbon": [0, 0, 0, 0.18, 2.6, 7.4, 15], "W from the precursor alone, if its residues can form solids, and its carbon graphite, with no barrier": [0, 0, 0, 0.18, 2.6, 7.8, 11], "still_changing_in_the_last_cycle": "275 to 375 °C", "earlier_cycles_that_did_grow_where_the_last_doesn't,_if_ten_or_more": {"375 °C": 73, "400 °C": 60}, "C left in broken ligands by its first dose": [0, 0, 0, 0, 0, 0, 0.0083], "at_225_°C_where_the_cycles_give_no_growth": {"left_on_each_nm2": {"Si*": 14, "H*": 3.6, "W(CO)2*": 3.4, "CH2NCH2*": 0.27}, "most_limiting_step": "W(CO)* → W* + CO*, in the dose and purge of SiH3N(CH3)2. Its barrier on the bare face is 1.33 eV. Made ten times faster both ways, it raises the growth a few cycles later from 0.094 to 0.28, the most of 16 tried that pile up no residue. It makes a bare adatom, which real growth may not need."}}, "r²SCAN+rVV10": {"outcomes": {"50 to 125 °C": "no growth of WSi2, with solid C favoured", "150 to 250 °C": "no growth of WSi2, with solid SiC favoured", "275 to 375 °C": "unlimited growth, with solid SiC favoured", "400 °C": "unlimited growth, with solid SiC favoured; the precursor by itself deposits more if its residues can form WC", "425 to 650 °C": "unlimited growth, with solid C favoured"}, "°C": [100, 150, 200, 250, 300, 350, 400], "W in a cycle": [0, 0, 0, 0.038, 1.1, 0.76, 1.0], "Si in a cycle": [0, 0, 0, 0.075, 2.3, 1.5, 2.1], "W from the precursor alone, with no sink for its carbon": [0, 0, 0, 0.0098, 0.39, 4.3, 11], "the same if its residues can form solids": [0, 0, 0, 0.0098, 0.39, 4.5, 16], "W from the precursor alone, if its residues can form solids, and its carbon graphite, with no barrier": [0, 0, 0, 0.0098, 0.39, 4.5, 16], "still_changing_in_the_last_cycle": "325 and 475 °C", "C left in broken ligands by its first dose": [0, 0, 0, 0, 0, 0, 0.011], "at_250_°C_where_the_cycles_give_no_growth": {"left_on_each_nm2": {"Si*": 15, "H*": 4.6, "W(CO)2*": 3.6, "CH2NCH2*": 0.2}, "most_limiting_step": "W(CO)* → W* + CO*, in the dose and purge of SiH3N(CH3)2. Its barrier on the bare face is 1.52 eV. Made ten times faster both ways, it raises the growth a few cycles later from 0.038 to 0.12, the most of 17 tried that pile up no residue. It makes a bare adatom, which real growth may not need."}}, "optB88-vdW": {"outcomes": {"50 to 125 °C": "no growth of WSi2, with solid C favoured", "150 to 225 °C": "no growth of WSi2, with solid SiC favoured", "250 to 275 °C": "unlimited growth, with solid SiC favoured", "300 °C": "unlimited growth, with solid Si3N4 favoured", "325 to 350 °C": "unlimited growth, with solid SiC favoured", "375 to 400 °C": "unlimited growth, with solid SiC favoured; the precursor by itself deposits more if its residues can form WC", "425 to 500 °C": "unlimited growth, with solid SiC favoured", "525 to 550 °C": "unlimited growth, with solid C favoured", "575 to 650 °C": "unlimited growth"}, "°C": [100, 150, 200, 250, 300, 350, 400], "W in a cycle": [0, 0, 0.018, 0.81, 0.59, 1.2, 1.3], "Si in a cycle": [0, 0, 0.035, 1.6, 1.2, 2.4, 2.6], "W from the precursor alone, with no sink for its carbon": [0, 0, 0, 0.26, 3.2, 9.2, 7.7], "the same if its residues can form solids": [0, 0, 0, 0.26, 3.2, 9.7, 12], "W from the precursor alone, if its residues can form solids, and its carbon graphite, with no barrier": [0, 0, 0, 0.26, 3.2, 9.7, 12], "still_changing_in_the_last_cycle": "275 to 375 °C", "C left in broken ligands by its first dose": [0, 0, 0, 0, 0, 0, 0.008], "at_225_°C_where_the_cycles_give_no_growth": {"left_on_each_nm2": {"Si*": 14, "H*": 4.9, "W(CO)2*": 3.3, "N(CH3)2*": 0.4}, "most_limiting_step": "W(CO)* → W* + CO*, in the dose and purge of SiH3N(CH3)2. Its barrier on the bare face is 1.31 eV. Made ten times faster both ways, it raises the growth a few cycles later from 0.14 to 0.37, the most of 17 tried that pile up no residue. It makes a bare adatom, which real growth may not need."}}, "RPBE": {"outcomes": {"50 to 650 °C": "no growth of WSi2"}, "°C": [100, 150, 200, 250, 300, 350, 400], "W in a cycle": [0, 0, 0, 0, 0, 0, 0], "Si in a cycle": [0, 0, 0, 0, 0, 0, 0], "W from the precursor alone, with no sink for its carbon": [0, 0, 0, 0, 0, 0, 0], "W from the precursor alone, if its residues can form solids, and its carbon graphite, with no barrier": [0, 0, 0, 0, 0, 0, 0], "C left in broken ligands by its first dose": [0, 0, 0, 0, 0, 0, 0], "at_400_°C_where_the_cycles_give_no_growth": {"left_on_each_nm2": {"Si*": 5.1}}}, "rev-vdW-DF2, if every adsorbate crowds every other": {"50 °C": "no growth of WSi2, with solid C favoured", "75 to 100 °C": "no growth of WSi2, with solid SiC favoured", "125 to 175 °C": "no growth of WSi2, with solid C favoured", "200 °C": "no growth of WSi2, with solid SiC favoured", "225 to 350 °C": "no growth of WSi2", "375 °C": "no growth of WSi2; the precursor by itself deposits more if its residues can form WC", "400 to 650 °C": "no growth of WSi2"}}, "one_simulated_cycle": {"about": "Only the largest amounts are given.", "doses": [{"dose": "W(CO)6", "gases_given_off_less_taken_up": {"CO(g)": 2.6, "W(CO)6(g)": -0.58, "H2(g)": 0.27, "CH3NCH2(g)": 0.06, "HN(CH3)2(g)": 0.02}, "left_after_its_purge": {"Si*": 14, "W(CO)2*": 3.5, "H*": 2.7, "CH2NCH2*": 0.11}, "change_in_solids": {"WSi2(s)": 0.15}}, {"dose": "SiH3N(CH3)2", "gases_given_off_less_taken_up": {"H2(g)": 1.6, "SiH3N(CH3)2(g)": -1.2, "CO(g)": 0.85, "CH3NCH2(g)": 0.63, "HN(CH3)2(g)": 0.45}, "left_after_its_purge": {"Si*": 14, "H*": 3.3, "W(CO)2*": 3.0, "CH2NCH2*": 0.17}, "change_in_solids": {"WSi2(s)": 0.43}}]}, "simulated_window_up_to_400_°C": {"rev-vdW-DF2": "none", "r²SCAN+rVV10": "none", "optB88-vdW": "none", "RPBE": "none", "agreement": "No functional has one.", "rev-vdW-DF2, if every adsorbate crowds every other": "none"}}